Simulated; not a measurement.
{"formula": "Sr2MgAl", "space_group": "P4/mmm", "property": "orbital make-up of the electronic states", "method": {"name": "r²SCAN, with Löwdin's projections of the states", "program": "our DFT code", "known_error": "In our tests on 61 crystals, our DFT code and VASP agreed within 0.05 eV on a centre and 1 point on a share nine times in ten, but another choice of orbitals often changes a share by 10 to 60% of itself, and typically moves a centre by 0.1 eV, or by 0.3 for an early metal's d and 0.7 for a metal's p."}, "notes": ["Our DFT code projects the states on free atoms' orbitals, made orthogonal by Löwdin's method, and our own script averages over energy, so counts and shares are approximate.", "A shell's centre is the mean energy of the middle 80% of its filled states, over all its element's atoms, and its marks are the means around their 10% and 90% points. Its count includes its share of the bonds, so a formally empty shell has one too.", "Energies are from the Fermi level, and states are counted down to −17 eV. A shell may have gaps between its marks, so its centre is a mean and needn't be a level. Weight in a distant band can pull a mark far out, and the centre too.", "Densities of states are of both spins, and are converged to about 5%, except beside narrow peaks and in dips. Those at the Fermi level are averaged over about 0.1 eV, so beside a steep edge they take in its tail.", "The rest of the states lies in shells that aren't named, such as most elements' outer s, or in no orbital, as between the atoms. Most metals' empty p shells aren't projected on, so their neighbours' counts and shares take in part of that weight.", "The empty d shell of Sr is projected on for the shares, and not for the counts.", "The d shell of Sr is wide enough to take in part of the neighbours' states, so its weight at the Fermi level can be too high."], "structure": {"cell": {"a": 4.023, "c": 8.325}, "sites": [["Sr", "2g", 0, 0, 0.2691], ["Mg", "1c", 0.5, 0.5, 0], ["Al", "1d", 0.5, 0.5, 0.5]], "relaxed_in": "r²SCAN", "starting_structure": "a calculated one from the Alexandria database"}, "values": {"filled_shells": {"Al 3p": {"electrons_per_atom": 2.9, "centre_eV": -1.04, "lower_mark_eV": -2.6, "upper_mark_eV": -0.2}}, "states_at_the_fermi_level_per_eV_per_atom": 0.7, "mean_states_per_eV_per_atom_in_ranges_from_the_fermi_level": {"−1.5 to 0 eV": 0.7, "−0.3 to 0 eV": 0.71, "0 to 0.3 eV": 0.63, "0 to 1.5 eV": 0.56}, "shares_at_the_fermi_level_percent": {"Sr 4d": 49, "Al 3p": 29, "the rest": 22}, "states_at_the_fermi_level_per_eV_per_atom_of_its_element": {"Sr 4d": 0.68, "Al 3p": 0.82}}, "ground_state": {"method": "r²SCAN", "program": "our DFT code", "energy_above_hull_meV_per_atom": 87, "magnetic_order": "none"}, "notes_on_the_results": {"notes": ["Within 1.5 eV of the Fermi level the density of states, per eV and atom and averaged over about 0.1 eV, is highest (0.93) at −0.70 eV. Within 1.5 eV of the Fermi level it is lowest (0.45) at the lower end of that range.", "The remaining notes are on the crystal's structure and ground state.", "Another structure of this formula, one built by analogy with a form of Sr₂MgTl, in space group Fm-3m, lies 5 meV per atom below the crystal."]}, "run_times": {"this_property": ["Our DFT code, r²SCAN single point with density of states, 2 runs (4 atoms, 405 k-points, 2,048-point k-mesh for the density of states): 56 to 57 s each on 4 vCPUs (Intel Xeon).", "Of these, the runs added for the analysis of the shells (methods run: r²SCAN) used 3.7 vCPU-minutes.", "Of these, the runs added for the analysis of the Fermi level (methods run: r²SCAN) used 3.8 vCPU-minutes.", "A calculation may also rest on runs that weren't added for it."]}}